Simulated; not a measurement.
{"material": "amorphous SiO₂/largely crystalline HfO₂ with an oxide layer of 75% Ce and 25% Dy", "family": "dipole layers between amorphous silica and largely crystalline hafnia", "design": {"dopant": "Ce", "codopant": "Dy", "share": 25}, "added_cations_1e14_per_cm2": {"Ce": 5.44, "Dy": 1.81}, "method": "Learned potentials made this structure. NEP89 quenched the two films, and PET-MAD relaxed them, and then, with every mass set to 25 u, melted the middle of the stack at 5000 K, held it at 3200 K for 4.5 ps, cooled it to 1400 K in 9 ps and then to 100 K, and relaxed it. r²SCAN in our DFT code at 500 eV (PAW, Γ point, dipole correction) then relaxed it for up to 12 steps, towards 0.12 eV/Å. Atoms tagged 0 stayed where the potentials put them, and those tagged 2 moved as one body. The undoped stacks' and crystalline oxides' values were calculated beforehand in our DFT code, with the same PAW files. A threshold shift is the vacuum step of a blank, which is the same stack with a layer of HfO₂, less this stack's. The learned potential is poor for open 4f shells, so it melted Y in place of Dy, and only the DFT relaxation tells the two apart. There Dy is trivalent, with its 4f electrons held in the core, so their levels are left out of the gap.", "check_against_measurements": "This method missed its check: for six elements, differences between mean shifts were 0.32 V off, where 0.25 was allowed and predicting no change gives 0.44. That supports a large change's direction, and not its size. The other quantities are unchecked. No measured shift was compared for Ce. Measured with Dy alone, in other stacks: about −0.25 V from a 1 nm cap, of which an unknown share reached the interface (Van Elshocht et al., Journal of Vacuum Science and Technology B 27, 209, 2009).", "limits": "There is no silicon channel, gate metal or fixed charge, and the layer was put at the interface by hand. The potentials have no explicit long-range electrostatics. PET-MAD's energies favour large dipoles more than r²SCAN's do, so it probably exaggerates differences between layers. The slab's free faces can set its gap. The melt's height is fixed by an assumed volume for each oxide, which the added thickness mostly repeats.", "note": "This is one small glass. Its step scatters from glass to glass by 0.6 to 1.2 V, depending on the layer, so only the mean of many is a prediction. A state's shares are as our DFT code divides it among the atoms, and another division would give other shares.", "caution": "Some of these results are doubtful; see the notes after them.", "zero_of_the_shifts": "The blank only adds HfO₂ to HfO₂, which should shift nothing, yet its vacuum step lies 0.26 ± 0.05 V from that of the stack with no layer, for an unknown cause. So the zero of these shifts is unsure by about that much, and those from the blank were mostly more negative than the measured ones.", "threshold_shift_of_all_cells_V": {"mean": -0.391, "standard_error": 0.057, "cells": 126, "mean_from_the_stack_with_no_layer": -0.13}, "r2SCAN": {"vacuum_step_hafnia_less_silica_eV": -0.153, "slab_gap_eV": 0.919, "highest_filled_state_shares": {"Si": 0.0, "O": 0.95, "Hf": 0.05, "Ce": 0.0, "Dy": 0.0}, "lowest_empty_state_shares": {"Si": 0.0, "O": 0.04, "Hf": 0.0, "Ce": 0.96, "Dy": 0.0}, "threshold_shift_V": -1.373, "largest_force_left_eV_per_angstrom": 0.944, "dopants": {"Ce": {"effective_coordination_number": 4.8, "oxygen_bond_angstrom": 2.234, "share_of_its_oxygens_on_Si": 0.37, "share_of_its_oxygens_on_Hf": 0.56}, "Dy": {"effective_coordination_number": 5.68, "oxygen_bond_angstrom": 2.274, "share_of_its_oxygens_on_Si": 0.17, "share_of_its_oxygens_on_Hf": 0.75}}, "Si_O_Si_bridges": 42, "oxygens_on_one_Si": 12, "O_O_bonds": 0}, "structure_from_the_learned_potentials": {"cell_angstrom": [10.5, 10.5, 30.0], "elements": "Si Si O O Si O Si O Si Si O O O O O O Si O O Si O O Si O O O O O Si O O O O Si O O Si Si O O Si O Si Si O O Si Si O O O O O O Si O O O O O O O Si O O Si O Si Si O O Si O O O Hf Hf O Hf Hf O Hf Hf O O O O O O Hf O O O O O O O O O Hf Hf O O O Hf Hf O O O Hf O O O O Hf O Hf O O Hf Hf O Hf Hf Hf Hf O O O O O Hf O Hf O O O O O Hf O O O Hf Ce Ce O Dy Ce O O O Ce O O O O O O O Ce O O O O Ce Dy", "tags": "10101111000111100010000110110000000110011110001110101001110001100001000111221222111212212211122122212112111212222121112212112121112222112121112211111111111111111111111", "positions_angstrom": [[5.619, 1.373, 13.547], [3.743, 7.962, 6.461], [8.261, 6.331, 13.096], [6.683, 7.696, 8.356], [10.393, 9.484, 14.635], [1.26, 7.928, 9.728], [4.399, 8.987, 13.827], [2.678, 5.605, 9.522], [7.82, 4.75, 7.514], [2.595, 2.684, 7.79], [5.491, 1.182, 6.627], [1.442, 0.337, 10.485], [3.518, 4.954, 13.282], [4.43, 0.149, 13.5], [6.3, 7.019, 10.711], [7.615, 5.301, 9.032], [2.109, 6.927, 8.77], [10.08, 1.79, 8.626], [6.13, 4.835, 12.506], [6.416, 6.373, 9.24], [4.412, 10.348, 8.589], [3.906, 3.559, 8.109], [4.159, 0.345, 7.053], [6.052, 9.749, 10.535], [5.148, 8.323, 12.565], [9.396, 4.462, 7.35], [4.697, 2.667, 13.072], [4.13, 1.1, 10.73], [6.806, 7.455, 6.744], [1.114, 6.364, 7.638], [6.284, 1.548, 9.124], [2.072, 2.208, 9.226], [2.573, 7.153, 5.608], [4.028, 4.717, 9.23], [5.128, 5.672, 8.577], [8.215, 7.869, 19.322], [10.189, 8.406, 9.847], [6.64, 1.864, 7.558], [7.368, 5.939, 6.488], [2.22, 2.478, 11.841], [8.934, 7.674, 12.515], [0.395, 2.983, 13.705], [6.314, 8.465, 11.486], [9.496, 8.738, 6.816], [3.752, 9.564, 6.161], [1.523, 3.654, 7.117], [2.566, 1.501, 10.605], [10.415, 0.908, 10.079], [4.387, 4.16, 10.733], [0.493, 5.216, 5.421], [7.582, 4.104, 14.549], [6.892, 3.44, 7.281], [10.002, 8.279, 13.577], [9.544, 8.254, 8.377], [1.056, 6.641, 6.046], [9.602, 7.447, 11.028], [9.721, 9.94, 10.154], [9.958, 1.914, 11.246], [3.296, 7.754, 8.025], [2.926, 1.389, 6.9], [8.011, 1.134, 7.161], [9.019, 10.194, 15.176], [4.64, 4.196, 12.393], [10.473, 7.84, 5.864], [5.292, 7.533, 6.128], [9.605, 1.288, 7.132], [10.063, 10.273, 6.751], [5.289, 0.441, 9.796], [0.107, 3.94, 6.413], [7.954, 8.522, 6.274], [10.096, 2.412, 6.024], [7.639, 4.832, 13.114], [3.305, 2.822, 19.91], [8.166, 0.384, 19.608], [1.906, 4.078, 22.762], [8.625, 0.577, 24.144], [9.951, 3.737, 17.018], [4.624, 7.583, 22.569], [3.378, 0.579, 24.154], [6.039, 2.329, 23.043], [6.167, 6.104, 17.035], [10.037, 7.456, 20.298], [10.079, 4.064, 20.463], [9.876, 4.081, 22.558], [0.64, 2.265, 20.903], [9.875, 0.58, 22.562], [4.674, 2.333, 24.52], [3.186, 9.135, 20.49], [4.624, 0.583, 22.566], [0.792, 5.829, 23.044], [7.098, 1.978, 17.489], [0.906, 4.984, 16.156], [8.526, 2.866, 20.417], [9.873, 7.58, 22.559], [1.905, 7.581, 22.764], [2.855, 1.033, 15.794], [9.923, 2.332, 24.518], [7.483, 9.33, 24.568], [7.482, 5.825, 24.573], [4.828, 7.676, 16.824], [6.039, 9.329, 23.046], [3.293, 6.486, 16.448], [6.068, 1.522, 15.082], [2.232, 2.33, 24.579], [1.461, 9.264, 17.724], [10.298, 0.709, 19.837], [3.535, 5.857, 19.765], [2.233, 9.33, 24.578], [5.568, 7.73, 18.803], [3.377, 7.58, 24.156], [7.154, 0.579, 22.752], [4.624, 4.087, 22.568], [1.904, 0.58, 22.766], [5.886, 9.113, 20.965], [0.792, 2.329, 23.047], [5.684, 2.416, 20.998], [7.149, 5.975, 18.981], [5.926, 5.947, 20.854], [9.924, 9.326, 24.518], [8.628, 7.576, 24.145], [6.99, 2.145, 19.509], [7.481, 2.327, 24.567], [6.872, 9.398, 19.219], [4.426, 7.626, 20.516], [0.791, 9.329, 23.047], [8.647, 0.601, 16.999], [7.155, 4.079, 22.753], [2.982, 8.224, 13.942], [6.132, 4.089, 19.03], [7.723, 8.719, 12.239], [7.151, 7.577, 22.76], [3.377, 4.079, 24.155], [9.923, 5.827, 24.515], [8.627, 4.077, 24.143], [0.675, 5.865, 20.949], [0.921, 7.541, 18.668], [4.674, 5.83, 24.53], [0.572, 0.231, 13.814], [2.231, 5.83, 24.575], [4.618, 4.183, 20.431], [1.693, 0.365, 19.012], [6.92, 9.832, 17.253], [4.676, 9.332, 24.524], [6.037, 5.827, 23.051], [2.06, 6.276, 14.472], [6.307, 3.87, 16.433], [0.518, 4.235, 18.681], [4.972, 0.698, 16.819], [2.266, 1.668, 14.083], [10.034, 9.969, 17.962], [3.525, 9.152, 17.448], [0.844, 8.854, 15.796], [3.518, 0.748, 20.378], [9.214, 2.242, 15.726], [5.219, 8.804, 15.217], [8.794, 5.641, 20.11], [9.825, 1.979, 18.15], [0.133, 9.339, 20.784], [4.612, 3.012, 16.835], [5.377, 0.581, 19.073], [8.921, 1.817, 13.618], [8.347, 4.716, 17.572], [6.981, 1.241, 12.697], [8.697, 3.913, 12.275], [0.784, 5.697, 12.86], [0.389, 3.986, 11.824], [1.993, 5.669, 18.127]]}, "structure_after_r2SCAN": {"cell_angstrom": [10.5, 10.5, 30.0], "elements": "Si Si O O Si O Si O Si Si O O O O O O Si O O Si O O Si O O O O O Si O O O O Si O O Si Si O O Si O Si Si O O Si Si O O O O O O Si O O O O O O O Si O O Si O Si Si O O Si O O O Hf Hf O Hf Hf O Hf Hf O O O O O O Hf O O O O O O O O O Hf Hf O O O Hf Hf O O O Hf O O O O Hf O Hf O O Hf Hf O Hf Hf Hf Hf O O O O O Hf O Hf O O O O O Hf O O O Hf Ce Ce O Dy Ce O O O Ce O O O O O O O Ce O O O O Ce Dy", "tags": "10101111000111100010000110110000000110011110001110101001110001100001000111221222111212212211122122212112111212222121112212112121112222112121112211111111111111111111111", "positions_angstrom": [[5.454, 1.376, 13.167], [3.743, 7.962, 6.461], [8.229, 6.329, 13.009], [6.683, 7.696, 8.356], [10.203, 9.59, 14.399], [1.237, 7.896, 9.751], [4.063, 9.092, 13.613], [2.674, 5.595, 9.502], [7.82, 4.75, 7.514], [2.595, 2.684, 7.79], [5.491, 1.182, 6.627], [1.41, 0.332, 10.466], [3.299, 5.012, 13.155], [4.159, 0.261, 13.358], [6.244, 6.968, 10.731], [7.615, 5.301, 9.032], [2.109, 6.927, 8.77], [10.08, 1.79, 8.626], [5.985, 4.851, 12.868], [6.416, 6.373, 9.24], [4.412, 10.348, 8.589], [3.906, 3.559, 8.109], [4.159, 0.345, 7.053], [5.998, 9.643, 10.407], [5.01, 8.393, 12.503], [9.396, 4.462, 7.35], [4.544, 2.72, 12.907], [4.094, 1.069, 10.716], [6.806, 7.455, 6.744], [1.114, 6.364, 7.638], [6.284, 1.548, 9.124], [2.072, 2.208, 9.226], [2.573, 7.153, 5.608], [4.028, 4.717, 9.23], [5.128, 5.672, 8.577], [7.682, 8.134, 18.817], [10.172, 8.385, 9.835], [6.64, 1.864, 7.558], [7.368, 5.939, 6.488], [2.122, 2.477, 11.801], [8.826, 7.672, 12.394], [0.369, 3.119, 13.595], [6.2, 8.442, 11.449], [9.496, 8.738, 6.816], [3.752, 9.564, 6.161], [1.523, 3.654, 7.117], [2.536, 1.491, 10.607], [10.396, 0.87, 10.045], [4.454, 4.23, 10.725], [0.493, 5.216, 5.421], [7.645, 4.562, 14.903], [6.892, 3.44, 7.281], [9.966, 8.318, 13.35], [9.544, 8.254, 8.377], [1.056, 6.641, 6.046], [9.43, 7.428, 10.901], [9.698, 9.916, 10.153], [9.812, 1.842, 11.189], [3.296, 7.754, 8.025], [2.926, 1.389, 6.9], [8.011, 1.134, 7.161], [8.725, 10.21, 14.779], [4.511, 4.283, 12.392], [10.473, 7.84, 5.864], [5.292, 7.533, 6.128], [9.605, 1.288, 7.132], [10.063, 10.273, 6.751], [5.293, 0.444, 9.799], [0.107, 3.94, 6.413], [7.954, 8.522, 6.274], [10.096, 2.412, 6.024], [7.568, 4.878, 13.3], [2.651, 3.132, 19.353], [7.575, 0.687, 19.177], [1.27, 4.375, 22.265], [7.99, 0.874, 23.647], [9.17, 4.052, 16.466], [3.988, 7.88, 22.071], [2.743, 0.876, 23.656], [5.404, 2.626, 22.546], [5.579, 6.229, 16.537], [9.416, 7.736, 19.884], [9.376, 4.351, 19.962], [9.241, 4.379, 22.061], [-0.054, 2.61, 20.418], [9.24, 0.877, 22.064], [4.039, 2.63, 24.023], [2.545, 9.429, 20.03], [3.989, 0.88, 22.069], [0.157, 6.126, 22.546], [6.488, 2.298, 16.96], [0.205, 5.327, 15.683], [7.754, 3.259, 20.018], [9.238, 7.878, 22.062], [1.269, 7.878, 22.266], [2.389, 0.672, 15.671], [9.287, 2.629, 24.021], [6.847, 9.627, 24.07], [6.846, 6.122, 24.076], [4.196, 7.716, 16.508], [5.404, 9.626, 22.548], [2.721, 6.432, 16.115], [6.216, 1.485, 14.592], [1.596, 2.627, 24.082], [0.997, 9.535, 17.508], [9.708, 0.991, 19.426], [2.928, 6.177, 19.294], [1.598, 9.627, 24.081], [5.12, 7.898, 18.363], [2.742, 7.877, 23.658], [6.519, 0.876, 22.255], [3.989, 4.384, 22.071], [1.269, 0.877, 22.268], [5.245, 9.439, 20.45], [0.156, 2.626, 22.55], [5.021, 2.662, 20.468], [6.567, 6.209, 18.653], [5.288, 6.185, 20.39], [9.288, 9.623, 24.021], [7.993, 7.873, 23.648], [6.378, 2.444, 18.992], [6.846, 2.624, 24.07], [6.362, 9.649, 18.772], [3.812, 7.948, 20.017], [0.155, 9.626, 22.55], [8.174, 0.83, 16.557], [6.519, 4.377, 22.256], [2.672, 8.309, 13.653], [5.33, 4.326, 18.464], [7.602, 8.719, 12.218], [6.516, 7.874, 22.263], [2.742, 4.376, 23.657], [9.288, 6.124, 24.018], [7.992, 4.374, 23.646], [0.081, 6.107, 20.42], [0.283, 7.816, 18.29], [4.039, 6.127, 24.033], [0.371, 0.372, 13.654], [1.596, 6.127, 24.077], [3.938, 4.465, 19.96], [1.137, 0.732, 18.658], [6.545, 10.085, 16.825], [4.041, 9.629, 24.027], [5.402, 6.124, 22.554], [1.601, 6.376, 14.214], [5.616, 4.141, 16.03], [-0.253, 4.553, 18.144], [4.708, 0.767, 16.242], [2.138, 1.896, 14.175], [9.546, 10.286, 17.549], [2.96, 9.025, 17.36], [0.534, 8.942, 15.595], [3.026, 1.048, 19.874], [8.929, 2.291, 15.234], [4.729, 9.028, 15.106], [8.12, 6.008, 19.892], [9.09, 2.303, 17.727], [-0.458, 9.633, 20.312], [3.96, 2.853, 15.691], [4.827, 0.819, 18.487], [8.668, 1.547, 13.249], [7.654, 4.902, 17.433], [6.665, 1.14, 12.146], [8.46, 3.777, 12.483], [0.596, 5.782, 12.433], [0.25, 3.92, 11.736], [1.276, 5.94, 17.823]]}, "notes_on_the_results": {"known_limit": "Where our DFT code holds a lanthanide's 4f shell in the core, it uses pslibrary's PAW files with an added f projector. That projector was set by agreement with VASP, so a repeat in VASP isn't wholly independent. "}, "run_times": ["melt and quench of 2 cells with the learned potential PET-MAD, 64 runs (167 atoms): 2,269 to 6,037 s each on 4 vCPUs (AMD EPYC, Intel Xeon).", "r²SCAN relaxation in our DFT code, 127 runs (167 atoms): 453 to 4,989 s each on 16 vCPUs (AMD EPYC, Intel Xeon).", "HSE06 single point in our DFT code, 4 runs (167 atoms): 740 to 1,771 s each on 16 vCPUs (Intel Xeon).", "r²SCAN relaxation in our DFT code, with no result as it passed its time limit: 21,604 s on 16 vCPUs (Intel Xeon)."]}